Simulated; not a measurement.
{"formula": "Ti3Zn3O", "space_group": "Fd-3m", "property": "shifts of the vibrations at Γ with pressure", "method": {"name": "harmonic modes at Γ, from force constants by perturbation theory in r²SCAN, in cells with 2% less and more volume, with the shape and atoms relaxed", "program": "The DFT code, with our own scripts for the modes and their slopes", "known_error": "In our only test on a metal, Sb, the slope was nearly twice the measured one, while in 14 insulators without moments, half of 62 measured slopes, all under 10 cm⁻¹ per GPa, were met within 0.4."}, "notes": ["A Grüneisen parameter is −d ln ν/d ln V, and a slope is that times the frequency over the bulk modulus, both at zero pressure and 0 K.", "In our tests, two codes' Grüneisen parameters differed by up to 0.15 for lines above 170 cm⁻¹, and mostly by up to 0.4 for those from 90 to 150, and none under 90 was compared. For a line near 90 cm⁻¹ that pressure softens fast, they were −5.9 and −4.4.", "In our tests on 20 non-magnetic metals in r²SCAN, 1.5 times the k-points along each axis changed the highest line's Grüneisen parameter by 3% or less in 18, and by 10 and 14% in the other two.", "The k-points can move a metal's low modes far: in our tests a denser mesh raised one by half in one metal, and made a large imaginary one real in another."], "caution": "Some of these results are doubtful; see the notes after them.", "structure": {"origin_choice": 2, "cell": {"a": 11.398}, "sites": [["Ti", "48f", 0.4446, 0.125, 0.125], ["Zn", "16c", 0, 0, 0], ["Zn", "32e", 0.2093, 0.2093, 0.2093], ["O", "16d", 0.5, 0.5, 0.5]], "relaxed_in": "r²SCAN", "starting_structure": "a calculated one from the Alexandria database"}, "values": {"highest_mode_slope_cm-1_per_GPa": 6.6, "highest_mode_gruneisen_parameter": 1.96, "least_gruneisen_parameter_of_modes_from_50_cm-1": 1.01, "modes": [{"frequency_cm-1": 89, "symmetry": "T2u", "allowed_in": "neither Raman nor infrared", "gruneisen_parameter": 2.6, "slope_cm-1_per_GPa": 1.6, "kinetic_energy_and_motion": "Zn 97%"}, {"frequency_cm-1": 96, "symmetry": "Eu", "allowed_in": "neither Raman nor infrared", "gruneisen_parameter": 1.9, "slope_cm-1_per_GPa": 1.3, "kinetic_energy_and_motion": "Zn 99%"}, {"frequency_cm-1": 125, "symmetry": "Eg", "allowed_in": "Raman", "gruneisen_parameter": 1.9, "slope_cm-1_per_GPa": 1.6, "kinetic_energy_and_motion": "Ti 98%"}, {"frequency_cm-1": 128, "symmetry": "T1u", "allowed_in": "infrared", "gruneisen_parameter": 1.9, "slope_cm-1_per_GPa": 1.6, "kinetic_energy_and_motion": "Zn 77%, Ti 21%"}, {"frequency_cm-1": 145, "symmetry": "T2g", "allowed_in": "Raman", "gruneisen_parameter": 1.4, "slope_cm-1_per_GPa": 1.4, "kinetic_energy_and_motion": "Zn 79%, Ti 21%"}, {"frequency_cm-1": 151, "symmetry": "T1u", "allowed_in": "infrared", "gruneisen_parameter": 1.8, "slope_cm-1_per_GPa": 1.8, "kinetic_energy_and_motion": "Zn 64%, Ti 32%"}, {"frequency_cm-1": 152, "symmetry": "T1g", "allowed_in": "neither Raman nor infrared", "gruneisen_parameter": 1.7, "slope_cm-1_per_GPa": 1.8, "kinetic_energy_and_motion": "Zn 82%, Ti 18%"}, {"frequency_cm-1": 157, "symmetry": "Eu", "allowed_in": "neither Raman nor infrared", "gruneisen_parameter": 1.2, "slope_cm-1_per_GPa": 1.3, "kinetic_energy_and_motion": "Ti 91%"}, {"frequency_cm-1": 175, "symmetry": "A2u", "allowed_in": "neither Raman nor infrared", "gruneisen_parameter": 1.72, "slope_cm-1_per_GPa": 2.0, "kinetic_energy_and_motion": "Zn 100%"}, {"frequency_cm-1": 178, "symmetry": "T1u", "allowed_in": "infrared", "gruneisen_parameter": 1.46, "slope_cm-1_per_GPa": 1.8, "kinetic_energy_and_motion": "Zn 85%, Ti 15%"}, {"frequency_cm-1": 182, "symmetry": "Eg", "allowed_in": "Raman", "gruneisen_parameter": 2.04, "slope_cm-1_per_GPa": 2.5, "kinetic_energy_and_motion": "Zn 98%"}, {"frequency_cm-1": 187, "symmetry": "T2g", "allowed_in": "Raman", "gruneisen_parameter": 1.47, "slope_cm-1_per_GPa": 1.9, "kinetic_energy_and_motion": "Ti 88%"}, {"frequency_cm-1": 189, "symmetry": "T2u", "allowed_in": "neither Raman nor infrared", "gruneisen_parameter": 1.37, "slope_cm-1_per_GPa": 1.8, "kinetic_energy_and_motion": "Ti 60%, Zn 29%"}, {"frequency_cm-1": 195, "symmetry": "T2g", "allowed_in": "Raman", "gruneisen_parameter": 1.97, "slope_cm-1_per_GPa": 2.6, "kinetic_energy_and_motion": "Zn 93%"}, {"frequency_cm-1": 203, "symmetry": "T1g", "allowed_in": "neither Raman nor infrared", "gruneisen_parameter": 2.64, "slope_cm-1_per_GPa": 3.6, "kinetic_energy_and_motion": "Ti 92%"}, {"frequency_cm-1": 211, "symmetry": "T2u", "allowed_in": "neither Raman nor infrared", "gruneisen_parameter": 1.44, "slope_cm-1_per_GPa": 2.1, "kinetic_energy_and_motion": "Zn 64%, Ti 31%"}, {"frequency_cm-1": 213, "symmetry": "A1g", "allowed_in": "Raman", "gruneisen_parameter": 1.78, "slope_cm-1_per_GPa": 2.6, "kinetic_energy_and_motion": "Zn 97%"}, {"frequency_cm-1": 229, "symmetry": "Eu", "allowed_in": "neither Raman nor infrared", "gruneisen_parameter": 2.01, "slope_cm-1_per_GPa": 3.1, "kinetic_energy_and_motion": "Zn 95%"}, {"frequency_cm-1": 238, "symmetry": "T1u", "allowed_in": "infrared", "gruneisen_parameter": 1.01, "slope_cm-1_per_GPa": 1.6, "kinetic_energy_and_motion": "Ti 86%"}, {"frequency_cm-1": 251, "symmetry": "T1g", "allowed_in": "neither Raman nor infrared", "gruneisen_parameter": 1.34, "slope_cm-1_per_GPa": 2.3, "kinetic_energy_and_motion": "Ti 90%"}, {"frequency_cm-1": 253, "symmetry": "T2u", "allowed_in": "neither Raman nor infrared", "gruneisen_parameter": 1.45, "slope_cm-1_per_GPa": 2.5, "kinetic_energy_and_motion": "Ti 88%"}, {"frequency_cm-1": 259, "symmetry": "A2u", "allowed_in": "neither Raman nor infrared", "gruneisen_parameter": 1.27, "slope_cm-1_per_GPa": 2.2, "kinetic_energy_and_motion": "Ti 71%, Zn 29%"}, {"frequency_cm-1": 264, "symmetry": "T1u", "allowed_in": "infrared", "gruneisen_parameter": 1.28, "slope_cm-1_per_GPa": 2.3, "kinetic_energy_and_motion": "Ti 80%, Zn 19%"}, {"frequency_cm-1": 267, "symmetry": "A1g", "allowed_in": "Raman", "gruneisen_parameter": 1.06, "slope_cm-1_per_GPa": 1.9, "kinetic_energy_and_motion": "Ti 97%"}, {"frequency_cm-1": 272, "symmetry": "A2u", "allowed_in": "neither Raman nor infrared", "gruneisen_parameter": 1.53, "slope_cm-1_per_GPa": 2.8, "kinetic_energy_and_motion": "Zn 71%, Ti 28%"}, {"frequency_cm-1": 273, "symmetry": "T1u", "allowed_in": "infrared", "gruneisen_parameter": 1.83, "slope_cm-1_per_GPa": 3.4, "kinetic_energy_and_motion": "Zn 98%"}, {"frequency_cm-1": 280, "symmetry": "T2g", "allowed_in": "Raman", "gruneisen_parameter": 1.51, "slope_cm-1_per_GPa": 2.9, "kinetic_energy_and_motion": "Ti 84%, Zn 16%"}, {"frequency_cm-1": 294, "symmetry": "T2g", "allowed_in": "Raman", "gruneisen_parameter": 1.8, "slope_cm-1_per_GPa": 3.6, "kinetic_energy_and_motion": "Ti 100%"}, {"frequency_cm-1": 446, "symmetry": "T1u", "allowed_in": "infrared", "gruneisen_parameter": 1.8, "slope_cm-1_per_GPa": 5.4, "kinetic_energy_and_motion": "O 96%; stretches Ti–O"}, {"frequency_cm-1": 448, "symmetry": "Eu", "allowed_in": "neither Raman nor infrared", "gruneisen_parameter": 1.68, "slope_cm-1_per_GPa": 5.1, "kinetic_energy_and_motion": "O 97%; stretches Ti–O"}, {"frequency_cm-1": 450, "symmetry": "T2u", "allowed_in": "neither Raman nor infrared", "gruneisen_parameter": 1.99, "slope_cm-1_per_GPa": 6.1, "kinetic_energy_and_motion": "O 82%, Ti 18%; stretches Ti–O"}, {"frequency_cm-1": 471, "symmetry": "A2u", "allowed_in": "neither Raman nor infrared", "gruneisen_parameter": 1.91, "slope_cm-1_per_GPa": 6.1, "kinetic_energy_and_motion": "O 99%; stretches Ti–O"}, {"frequency_cm-1": 498, "symmetry": "T1u", "allowed_in": "infrared", "gruneisen_parameter": 1.96, "slope_cm-1_per_GPa": 6.6, "kinetic_energy_and_motion": "O 79%, Ti 21%; stretches Ti–O"}], "bulk_modulus_GPa": 148}, "ground_state": {"method": "r²SCAN", "program": "dft", "energy_above_hull_meV_per_atom": 0, "magnetic_order": "none"}, "notes_on_the_results": {"notes": ["If it's really a metal, free electrons largely hide the infrared lines.", "A separate calculation of its harmonic spectrum, by frozen waves, found no imaginary mode at its own wavevectors."]}, "run_times": {"this_property": ["r²SCAN relaxation in a fixed cell, 3 runs (28 atoms, 6×6×6 k-mesh): from 16 s to 45 s (both of those: 4 steps) on 16 vCPUs, summing to 78 s.", "r²SCAN DFPT Γ-point phonons with their ground state, 3 runs (28 atoms, 6×6×6 k-mesh): 47 min to 2.3 h each on 16 vCPUs, summing to 4.4 h.", "Together these used 70 vCPU-hours."]}}